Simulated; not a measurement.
{"formula": "PdRhGeO6", "space_group": "P4_2nm", "property": "magnetic ground state among collinear orders", "method": {"name": "r²SCAN", "program": "dft", "known_error": "On insulators without a U in our tests, it told rightly whether a magnet has a net moment or is an antiferromagnet in 124 of 135, missed measured ordered moments by 0.4 μB on average, and gave an order to 9 of 22 that really have none. Its competing phases and elements may have used any of our builds. Put on one zero, their energies agreed within 0.13 meV per atom in nine of ten, but about one magnetic run in fifty ended in another state."}, "notes": ["The moments are spins alone, and a site's is that within a sphere whose radius is about 0.4 of its atom's shortest bond. That holds only a third to three quarters of a 4d or 5d ion's spin.", "A label such as O1 counts that element's sites, in the structure's order."], "caution": "Some of these results are doubtful; see the notes after them.", "structure": {"cell": {"a": 4.471, "c": 9.109}, "sites": [["Pd", "2a", 0, 0, 0], ["Rh", "2a", 0, 0, 0.3344], ["Ge", "2a", 0, 0, 0.6661], ["O", "4c", 0.1887, 0.1887, 0.5062], ["O", "4c", 0.1928, 0.1928, 0.827], ["O", "4c", 0.2014, 0.2014, 0.168]], "relaxed_in": "r²SCAN", "starting_structure": "a calculated one from the Alexandria database"}, "values": {"magnetic_order": "ferromagnetic", "kind_of_order_is_decided_in_this_method": true, "net_moment_μB_per_formula_unit": 1.0, "magnetisation_T": 0.13, "site_moments_μB": {"Rh": 0.44, "O1": 0.05, "O2": 0.1, "O3": 0.06}, "list_of_orders": [{"order": "parallel spins", "energy_meV_per_magnetic_atom": 0}, {"order": "spins opposed in 1/4 of the Rh–Rh pairs at 4.47 Å and 1/4 at 5.54 Å", "energy_meV_per_magnetic_atom": 4.1}, {"order": "spins opposed in none of the Rh–Rh pairs at 4.47 Å and half at 5.54 Å", "energy_meV_per_magnetic_atom": 4.5}, {"order": "spins opposed in all of the Rh–Rh pairs at 4.47 Å and half at 5.54 Å", "energy_meV_per_magnetic_atom": 4.8}]}, "ground_state": {"method": "r²SCAN", "program": "dft", "energy_above_hull_meV_per_atom": 39}, "notes_on_the_results": {"notes": ["By their coarse meshes of k-points, the list's energies can be several meV off.", "This is the lowest state found from nine collinear starts. The list's distances and energies, per Rh, are from rougher runs with fewer k-points, on the structure relaxed from parallel spins. With the two compared states relaxed and with the full k-points, the best other state of short period (spins opposed in none of the pairs at 4.47 Å and all at 5.54 Å) lies 9.2 meV per Rh higher. An order that turns over less often, as with two layers up and two down, or unevenly, as with one spin in four, lies closer to parallel spins, at +4.0 meV per Rh with the full k-points, but isn't counted as the best other state. At least one more order whose period is longer than the shortest in its direction lies closer too, and isn't counted either. The list leaves out further states, from +7.6 up.", "Without a U, the gap in r²SCAN of a compound with moments on an open d shell can be several times too narrow.", "The ground state leaves out spin–orbit coupling, which is strong on Rh, and can change or remove the moments, and with them the order and any gap."]}}